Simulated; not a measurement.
{"formula": "Na3CoMn3S8", "space_group": "R-3m", "property": "magnetic ground state among collinear orders", "method": {"name": "r²SCAN", "program": "dft", "known_error": "On metals of V to Ni other than oxides and halides in our tests, it told rightly whether a magnet has a net moment or is an antiferromagnet in 82 of 96, made strong magnets' net moments 14% too large on average, and gave moments to 13 of 22 that have no magnetic order. Its competing phases and elements may have used any of our builds. Put on one zero, their energies agreed within 0.13 meV per atom in nine of ten, but about one magnetic run in fifty ended in another state."}, "notes": ["The moments are spins alone, and a site's is that within a sphere whose radius is about 0.4 of its atom's shortest bond.", "A label such as S2 counts that element's sites, in the structure's order.", "The polarisation is averaged over about 0.1 eV.", "Moments that are too large can reverse the polarisation's sign, as they do in iron.", "In our tests r²SCAN made most magnetic metals' net moments too large, a few by over half. A weak moment can be several times too large, and even a large one may not be real.", "Without a U, r²SCAN can turn an insulating sulfide or selenide with moments into a metal, as r²SCAN did GaV₄S₈ in our tests, though most such metals had no gap in HSE06 either."], "caution": "Some of these results are doubtful; see the notes after them.", "structure": {"cell": {"a": 6.967, "c": 19.944}, "sites": [["Na", "9d", 0.5, 0, 0.5], ["Co", "3a", 0, 0, 0], ["Mn", "9e", 0.5, 0, 0], ["S", "6c", 0, 0, 0.2659], ["S", "18h", 0.1594, 0.8406, 0.0636]], "relaxed_in": "r²SCAN", "starting_structure": "a calculated one from the Alexandria database"}, "values": {"magnetic_order": "ferrimagnetic", "kind_of_order_is_decided_in_this_method": true, "net_moment_μB_per_formula_unit": 3.59, "magnetisation_T": 0.15, "site_moments_μB": {"Mn": [3.51, -3.49], "S2": [-0.02, -0.06]}, "spin_polarisation_at_fermi_level_percent": 32, "list_of_orders": [{"order": "the ground state's order (spins opposed in 2/3 of the Mn–Mn pairs at 3.49 Å, 2/3 at 6.04 Å, 2/3 at 6.96 Å and none at 6.98 Å)", "energy_meV_per_magnetic_atom": -2.5}, {"order": "parallel spins", "energy_meV_per_magnetic_atom": 0}, {"order": "spins opposed in 2/3 of the Mn–Mn pairs at 3.49 Å, 2/3 at 6.04 Å, 1/3 at 6.96 Å and none at 6.98 Å", "energy_meV_per_magnetic_atom": 2.8}, {"order": "spins opposed in none of the Mn–Mn pairs at 3.49 Å, none at 6.04 Å, all at 6.96 Å and none at 6.98 Å", "energy_meV_per_magnetic_atom": 7.3}]}, "ground_state": {"method": "r²SCAN", "program": "dft", "energy_above_hull_meV_per_atom": 41}, "notes_on_the_results": {"notes": ["By their coarse meshes of k-points, the list's energies can be several meV off.", "Spins are opposed in 2/3 of the Mn–Mn pairs at 3.48 Å.", "This is the lowest state found from 16 collinear starts. The list's distances and energies, per Mn, are from rougher runs with fewer k-points, on the structure relaxed from parallel spins. With the two compared states relaxed and with the full k-points, this state lies 4.6 meV per Mn below parallel spins. The list leaves out further states, from +72 up.", "In its magnetic order, a distortion strains the crystal by up to 0.8% and shifts atoms by up to 0.04 Å, which is averaged out in the structure that is given. Before that averaging, 2/3 of Mn has 6 S (2 at 2.39, 2 at 2.42 and 2 at 2.45 Å) and 1/3 has 6 S (2 at 2.37 and 4 at 2.45 Å)."]}}